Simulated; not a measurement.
{"formula": "Ba3BiAs", "space_group": "Cmmm", "property": "optical response and colour of a metal", "method": {"name": "r²SCAN+rVV10", "program": "dft", "known_error": "In our tests on 21 metals, its reflectance near 633 nm missed the measured one by 4 percentage points in the median, but by 19 to 28 in copper, TiN and AuAl₂, and in an earlier test by 38 in VN."}, "notes": ["The spectrum is that of independent particles, without local fields or spin–orbit coupling. The free electrons' damping isn't calculated, but taken as 0.1 eV. The transitions between bands are smeared by 0.1 eV, and their lifetimes, which would smooth peaks and dips, are left out.", "A reflectance is a flat surface's at normal incidence, and the colour is that of its mirror reflection in daylight. They and ε are means over polarisations. The film is free-standing and has that mean ε, and the sunlight is AM1.5G. The sphere is far smaller than the wavelength, and a value for a range is a mean over photon energy."], "caution": "Some of these results are doubtful; see the notes after them.", "structure": {"cell": {"a": 11.194, "b": 16.397, "c": 4.761}, "sites": [["Ba", "4i", 0, 0.3454, 0], ["Ba", "8q", 0.189, 0.1177, 0.5], ["Bi", "2a", 0, 0, 0], ["Bi", "2c", 0.5, 0, 0.5], ["As", "4e", 0.25, 0.25, 0]], "relaxed_in": "r²SCAN+rVV10", "starting_structure": "a calculated one from the Alexandria database"}, "values": {"unscreened_plasma_energy_of_free_electrons_eV": null, "polarisation_of_plasmon_and_onset": "none, as they are those of the mean ε", "lowest_plasmon_eV": null, "interband_onset_eV": null, "reflectance_percent": {"450 nm": 38, "550 nm": 33, "633 nm": 31, "650 nm": 31}, "permittivity_at_633_nm": {"ε1": 10, "ε2": 5.7}, "interband_ε2": {"0.5 eV": 1.7, "0.75 eV": 1.3, "1 eV": 1.3, "1.25 eV": 2.3, "1.5 eV": 5.5, "2 eV": 5.9, "3 eV": 9.3, "5 eV": 6.6}, "colour_CIELAB": {"L*": 65, "a*": -1, "b*": -5, "C*": 5}, "sunlight_absorbed_by_an_opaque_piece_percent": 68, "daylight_through_a_10_nm_film_percent": 46, "width_of_hyperbolic_range_eV": 0.0, "absorption_of_a_small_sphere_in_water_um2_per_um3": {"400 to 700 nm": 11, "700 to 1350 nm": 2.4}, "mean_interband_ε2_from_800_to_2500_nm": 2.3}, "ground_state": {"method": "r²SCAN+rVV10", "program": "dft", "energy_above_hull_meV_per_atom": 98, "magnetic_order": "none"}, "notes_on_the_results": {"notes": ["In this method it is a semimetal, whose few free carriers depend on how the Fermi level is smeared. Their plasma energy comes out about 0.3 eV (0.2 along a, 0.2 along b and 0.5 along c), which is too rough to count as a value, and the plasmon gets none either.", "Up to 8 eV, the mean ε₂ of the transitions between bands has a local peak of 11 at 2.7 eV. It is already over 1 at 0.3 eV, the lowest energy that is looked at, so no onset is given.", "At 633 nm, depending on the polarisation, it reflects 30% along a, 32% along b and 32% along c, a contrast of 2 points.", "The absorption of a small sphere of it in water has no strong, clear peak between 0.5 and 5 eV, but rises to 68 μm² per μm³ by 5 eV. The sphere's plasmon needs ε₁ near −3.5 and a small ε₂.", "From 4.09 eV to 5.10 eV, ε₁ is negative for one polarisation and positive for another. But to count as hyperbolic it has to be larger in size than ε₂ in both, and no such range is 0.05 eV wide. Within that stretch it comes nearest at 4.87 eV, where ε is −1.0 + 5.6i along a, 0.04 + 7.4i along b and 1.3 + 6.9i along c.", "The remaining notes are on the crystal's structure and ground state.", "The crystal lies 98 meV per atom above another structure of this formula, one from our own calculations in space group Pnma.", "The ground state's bands, in r²SCAN+rVV10, touch or overlap only slightly, and that functional can close a real gap."]}, "run_times": {"this_property": ["r²SCAN+rVV10 single point with independent-particle optics (10 atoms, 144 k-points, 72-point k-mesh for the optics, 203 bands, k·p interpolation between the k-points): 3.7 min on 4 vCPUs (Intel Xeon)."]}}